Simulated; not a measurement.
{"formula": "SnP4O12", "space_group": "C2/c", "property": "orbital make-up of the electronic states", "method": {"name": "r²SCAN, with Löwdin's projections of the states", "program": "our DFT code", "known_error": "In our tests on 61 crystals, our DFT code and VASP agreed within 0.05 eV on a centre and 1 point on a share nine times in ten, but another choice of orbitals often changes a share by 10 to 60% of itself, and typically moves a centre by 0.1 eV, or by 0.3 for an early metal's d and 0.7 for a metal's p."}, "notes": ["Our DFT code projects the states on free atoms' orbitals, made orthogonal by Löwdin's method, and our own script averages over energy, so counts and shares are approximate.", "A shell's centre is the mean energy of the middle 80% of its filled states, over all its element's atoms, and its marks are the means around their 10% and 90% points. Its count includes its share of the bonds, so a formally empty shell has one too.", "What a shell has below the lowest energy that is counted, as in the 2s bands of N, O and F, is left out, so its count can be short.", "Energies are from the valence-band top, and states are counted down to −12 eV, or −17 for Sn 5s. A shell may have gaps between its marks, so its centre is a mean and needn't be a level. Weight in a distant band can pull a mark far out, and the centre too.", "The shares of the highest filled and the lowest empty state are means over any states that are degenerate with them. Those within 0.3 eV can differ, since a flatter band nearby can outweigh that state.", "The rest of the states lies in shells that aren't named, such as most elements' outer s, or in no orbital, as between the atoms.", "These states are calculated without spin–orbit coupling, which would split Sn 5p.", "The remaining notes are on the crystal's structure and ground state.", "The gap in r²SCAN is typically 20 to 30% too narrow, by our tests."], "caution": "The crystal's structure or ground state is in some doubt; see the notes after the results.", "structure": {"cell": {"a": 15.477, "b": 7.08, "c": 8.926, "beta": 124.36}, "sites": [["Sn", "4e", 0, 0.2187, 0.25], ["P", "8f", 0.1357, 0.4769, 0.127], ["P", "8f", 0.14, 0.1284, 0.6834], ["O", "8f", 0.0584, 0.0368, 0.6942], ["O", "8f", 0.0632, 0.4821, 0.4298], ["O", "8f", 0.116, 0.3082, 0.2058], ["O", "8f", 0.1284, 0.1289, 0.5038], ["O", "8f", 0.1507, 0.3434, 0.7469], ["O", "8f", 0.2489, 0.4528, 0.165]], "relaxed_in": "r²SCAN", "starting_structure": "a calculated one from the Alexandria database"}, "values": {"filled_shells": {"Sn 5s": {"electrons_per_atom": 0.6, "centre_eV": -7.87, "lower_mark_eV": -9.6, "upper_mark_eV": -3.7}, "Sn 5p": {"electrons_per_atom": 1.0, "centre_eV": -5.66, "lower_mark_eV": -7.3, "upper_mark_eV": -2.9}, "P 3p": {"electrons_per_atom": 1.1, "centre_eV": -5.79, "lower_mark_eV": -9.9, "upper_mark_eV": -1.8}, "O 2p": {"electrons_per_atom": 5.0, "centre_eV": -2.92, "lower_mark_eV": -7.6, "upper_mark_eV": -0.5}}, "shares_within_0.3_eV_of_the_valence_band_top_percent": {"O 2p": 96, "P 3p": 1, "the rest": 2}, "shares_within_0.3_eV_of_the_conduction_band_bottom_percent": {"Sn 5s": 50, "O 2p": 23, "P 3p": 5, "Sn 5p": 1, "the rest": 22}, "shares_of_the_highest_filled_state_percent": {"O 2p": 97, "P 3p": 1, "the rest": 2}, "shares_of_the_lowest_empty_state_percent": {"Sn 5s": 48, "O 2p": 21, "P 3p": 3, "the rest": 28}}, "ground_state": {"method": "r²SCAN", "program": "our DFT code", "energy_above_hull_meV_per_atom": 32, "magnetic_order": "none"}, "notes_on_the_results": {"notes": ["The remaining notes are on the crystal's structure and ground state.", "Another structure of this formula, one from the Materials Project in space group Pbcn, lies 13 meV per atom below the crystal."]}, "run_times": {"this_property": ["Our DFT code, r²SCAN single point with density of states (34 atoms, 5×5×5 k-mesh, 10×10×10 k-mesh for the density of states): 3.0 min on 16 vCPUs (Intel Xeon)."]}}